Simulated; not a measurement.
{"formula": "RuO2", "space_group": "P4_2/mnm", "property": "relaxed structure and ground state", "method": {"name": "vdW-DF3-opt2", "program": "VASP 6.6.1", "in_general": "The crystal is relaxed with density functional theory in VASP, a plane-wave PAW code, using vdW-DF3-opt2, a nonlocal van der Waals functional, with spin. DFT starts from a learned potential's guess (PET-MAD or PET-OMat) where that lies near the starting structure, and from the starting structure too where the guess goes far. A few collinear magnetic orders are tried wherever a moment survives, and the relaxation keeps the starting symmetry unless such an order lowers it. All this is at 0 K, for perfectly ordered crystals, without zero-point energy, spin–orbit coupling or a Hubbard U. VASP gives the energies, forces and stresses, and our own optimiser moves the atoms and the cell, with the stress corrected for the finite cutoff."}, "values": {"volume_Å3_per_atom": 10.45, "density_g_per_cm3": 7.05, "formation_energy_eV_per_atom": -1.221, "band_gap_eV": 0.0, "magnetic_order": "none"}, "structure": {"cell": {"a": 4.487, "c": 3.116}, "sites": [["Ru", "2a", 0, 0, 0], ["O", "4f", 0.306, 0.306, 0]], "relaxed_in": "vdW-DF3-opt2", "starting_structure": "a measured one from the Crystallography Open Database", "before_relaxation": {"space_group": "P4_2/mnm", "cell": {"a": 4.492, "c": 3.107}, "sites": [["Ru", "2a", 0, 0, 0], ["O", "4f", 0.3058, 0.3058, 0]]}}, "measured": ["Measured at an unlisted temperature: a = 4.492 Å and c = 3.107 Å (Baur and Khan, Acta Crystallographica B, 1971; COD 9007541). The relaxed volume is 0.1% larger. In the measured cell, the relaxed fractional coordinates put every atom within 0.01 Å of its measured place."], "notes_on_the_results": {"notes": ["Relaxed RuO₂: space group P4_2/mnm, 6 atoms in the primitive cell, 10.45 Å³ per atom, 7.05 g/cm³", "Neighbours: Ru has 6 O (2 at 1.94 and 4 at 1.99 Å) [RuO₆ octahedron, angles 77 to 103°]. O has 3 Ru (1 at 1.94 and 2 at 1.99 Å). The shortest Ru–Ru distance is 3.12 Å.", "Formation energy: −1.221 eV per atom, from hcp Ru (space group P6_3/mmc) and O₂ molecules.", "Magnetism: no moments. No lower state came from starting with parallel or opposed spins.", "Band gap (vdW-DF3-opt2): none, so it is a metal. The density of states at the Fermi level, averaged over about 0.1 eV, is 0.57 per eV per atom."]}, "run_times": {"this_calculation": ["VASP, vdW-DF3-opt2 single point, 9 runs: from 18 s (6 atoms, 192 k-points, light settings) to 2.0 min (12 atoms, 96 k-points, spin-polarised, light settings) on 16 vCPUs, summing to 8.9 min.", "The learned potential PET-OMat, finite-difference Hessian to precondition DFT's relaxation, 2 runs (6 atoms): 9 to 11 s each on 4 vCPUs (AMD EPYC).", "VASP, vdW-DF3-opt2 relaxation, 2 runs (6 atoms, 3 steps): 61 s (300 k-points) and 2.7 min (700 k-points) on 16 vCPUs.", "VASP, vdW-DF3-opt2 single point with band energies (6 atoms, 648 k-points, bands at 181 k-points): 60 s on 16 vCPUs (Intel Xeon).", "Together these used 3.7 vCPU-hours."]}}